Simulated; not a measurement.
{"formula": "TiPdAg2", "space_group": "P4mm", "property": "a calculation that gave no result", "of": {"calculation": "magnetocrystalline anisotropy", "settings": {"functional": "r2SCAN", "self-consistent": false}}, "method": {"name": "magnetocrystalline anisotropy, for the crystal as relaxed in r²SCAN", "program": "dft"}, "notes": ["The remaining notes are on the crystal's structure and ground state.", "r²SCAN can give a metal moments that are too large, or that the real one lacks, and can choose the wrong order."], "caution": "The crystal's structure or ground state is in some doubt; see the notes after the results.", "structure": {"cell": {"a": 2.886, "c": 7.928}, "sites": [["Ti", "1a", 0, 0, 0], ["Pd", "1b", 0.5, 0.5, 0.2201], ["Ag", "1a", 0, 0, 0.4762], ["Ag", "1b", 0.5, 0.5, 0.7374]], "relaxed_in": "r²SCAN", "starting_structure": "a calculated one from the Alexandria database"}, "ground_state": {"method": "r²SCAN", "program": "dft", "energy_above_hull_meV_per_atom": 95, "magnetic_order": "antiferromagnetic", "kind_of_order_is_decided_in_this_method": false}, "notes_on_the_results": {"notes": ["The anisotropy is not settled, since the spins' response to spin–orbit coupling could not be solved.", "The remaining notes are on the crystal's structure and ground state.", "The magnetic order is undecided, since the lowest states are too close to rank with confidence."]}, "run_times": {"this_calculation": ["r²SCAN single point with force-theorem magnetic anisotropy, stopped by an error (8 atoms, 507 k-points, spin-polarised): 30 s on 16 vCPUs (AMD EPYC)."]}}